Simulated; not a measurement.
{"formula": "Ba2CaIr", "space_group": "Immm", "property": "orbital make-up of the electronic states", "method": {"name": "r²SCAN+rVV10, with Löwdin's projections of the states", "program": "our DFT code", "known_error": "In our tests on 61 crystals, our DFT code and VASP agreed within 0.05 eV on a centre and 1 point on a share nine times in ten, but another choice of orbitals often changes a share by 10 to 60% of itself, and typically moves a centre by 0.1 eV, or by 0.3 for an early metal's d and 0.7 for a metal's p."}, "notes": ["Our DFT code projects the states on free atoms' orbitals, made orthogonal by Löwdin's method, and our own script averages over energy, so counts and shares are approximate.", "A shell's centre is the mean energy of the middle 80% of its filled states, over all its element's atoms, and its marks are the means around their 10% and 90% points. Its count includes its share of the bonds, so a formally empty shell has one too.", "Energies are from the Fermi level, and states are counted down to −12 eV, or −17 for Ba 5p. A shell may have gaps between its marks, so its centre is a mean and needn't be a level. Weight in a distant band can pull a mark far out, and the centre too.", "Densities of states are of both spins, and are converged to about 5%, except beside narrow peaks and in dips. Those at the Fermi level are averaged over about 0.1 eV, so beside a steep edge they take in its tail.", "The rest of the states lies in shells that aren't named, such as most elements' outer s, or in no orbital, as between the atoms. Most metals' empty p shells aren't projected on, so their neighbours' counts and shares take in part of that weight.", "The empty d shells of Ba and Ca are projected on for the shares, and not for the counts.", "The d shells of Ba and Ca are wide enough to take in part of the neighbours' states, so their weight at the Fermi level can be too high.", "These states are calculated without spin–orbit coupling, which would split Ba 5p and Ir 5d."], "values": {"filled_shells": {"Ba 5p": {"electrons_per_atom": 6.0, "centre_eV": -13.82, "lower_mark_eV": -14.1, "upper_mark_eV": -13.6}, "Ir 5d": {"electrons_per_atom": 8.9, "centre_eV": -1.78, "lower_mark_eV": -2.1, "upper_mark_eV": -1.4}}, "states_at_the_fermi_level_per_eV_per_atom": 0.52, "mean_states_per_eV_per_atom_in_ranges_from_the_fermi_level": {"−1.5 to 0 eV": 0.73, "−0.3 to 0 eV": 0.48, "0 to 0.3 eV": 0.63, "0 to 1.5 eV": 0.81}, "shares_at_the_fermi_level_percent": {"Ba 5d": 52, "Ca 3d": 11, "Ir 5d": 5, "the rest": 32}, "states_at_the_fermi_level_per_eV_per_atom_of_its_element": {"Ba 5d": 0.54, "Ca 3d": 0.23, "Ir 5d": 0.095}}, "structure": {"cell": {"a": 4.52, "b": 5.678, "c": 13.158}, "sites": [["Ba", "4i", 0, 0, 0.3503], ["Ca", "2a", 0, 0, 0], ["Ir", "2d", 0.5, 0, 0.5]], "relaxed_in": "r²SCAN+rVV10", "starting_structure": "a calculated one from the Alexandria database"}, "ground_state": {"method": "r²SCAN+rVV10", "program": "our DFT code", "energy_above_hull_meV_per_atom": 48, "magnetic_order": "none"}, "notes_on_the_results": {"notes": ["Within 1.5 eV of the Fermi level the density of states, per eV and atom and averaged over about 0.1 eV, is highest (1.87) at the lower end of that range. Within 1.5 eV of the Fermi level it is lowest (0.33) at −1.10 eV."]}, "run_times": {"this_property": ["Our DFT code, r²SCAN+rVV10 single point with density of states, 2 runs (4 atoms, 8×8×8 k-mesh, 15×15×15 k-mesh for the density of states): 22 to 24 s each on 16 vCPUs (AMD EPYC).", "Of these, the runs added for the analysis of the shells (methods run: r²SCAN+rVV10) used 5.9 vCPU-minutes.", "Of these, the runs added for the analysis of the Fermi level (methods run: r²SCAN+rVV10) used 6.4 vCPU-minutes.", "A calculation may also rest on runs that weren't added for it."]}}